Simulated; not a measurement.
{"formula": "Sr2PdGe2", "space_group": "C2/m", "property": "optical response and colour of a metal", "method": {"name": "r²SCAN", "program": "dft", "known_error": "In our tests on 21 metals, its reflectance near 633 nm missed the measured one by 4 percentage points in the median, but by 19 to 28 in copper, TiN and AuAl₂, and in an earlier test by 38 in VN."}, "notes": ["The spectrum is that of independent particles, without local fields or spin–orbit coupling. The free electrons' damping isn't calculated, but taken as 0.1 eV. The transitions between bands are smeared by 0.1 eV, and their lifetimes, which would smooth peaks and dips, are left out.", "A reflectance is a flat surface's at normal incidence, and the colour is that of its mirror reflection in daylight. They and ε are means over polarisations. The film is free-standing and has that mean ε, and the sunlight is AM1.5G. The sphere is far smaller than the wavelength, and a value for a range is a mean over photon energy.", "The lowest plasmon is taken as the first energy at which ε₁ rises through zero with an ε₂ under 2, or under 5 if that zero is sharp. The strongest peak of energy loss can lie far higher. Over 8 eV ε₁ often grazes zero, so the plasmon can be many eV wide, and another zero could have counted. Its energy hasn't been tested against measurement."], "caution": "The crystal's structure or ground state is in some doubt; see the notes after the results.", "values": {"unscreened_plasma_energy_of_free_electrons_eV": 2.73, "least_unscreened_plasma_energy_over_polarisations_eV": 1.17, "polarisation_of_plasmon_and_onset": "in the direction in which the crystal conducts best", "lowest_plasmon_eV": 12.36, "interband_onset_eV": null, "reflectance_percent": {"450 nm": 40, "550 nm": 43, "633 nm": 42, "650 nm": 42}, "permittivity_at_633_nm": {"ε1": 3.8, "ε2": 11}, "interband_ε2": {"0.5 eV": 44, "0.75 eV": 15, "1 eV": 13, "1.25 eV": 14, "1.5 eV": 12, "2 eV": 11, "3 eV": 8.5, "5 eV": 5.8}, "colour_CIELAB": {"L*": 72, "a*": -3, "b*": 3, "C*": 4}, "sunlight_absorbed_by_an_opaque_piece_percent": 53, "daylight_through_a_10_nm_film_percent": 36, "width_of_hyperbolic_range_eV": 0.41, "absorption_of_a_small_sphere_in_water_um2_per_um3": {"400 to 700 nm": 21, "700 to 1350 nm": 8.2}, "mean_interband_ε2_from_800_to_2500_nm": 17}, "structure": {"cell": {"a": 11.534, "b": 4.453, "c": 12.025, "beta": 122.94}, "sites": [["Sr", "4i", 0.0605, 0, 0.3483], ["Sr", "4i", 0.2029, 0, 0.1034], ["Pd", "4i", 0.2437, 0, 0.682], ["Ge", "4i", 0.3765, 0, 0.4183], ["Ge", "4i", 0.5047, 0, 0.1104]], "relaxed_in": "r²SCAN", "starting_structure": "a calculated one from the Open Quantum Materials Database"}, "ground_state": {"method": "r²SCAN", "program": "dft", "energy_above_hull_meV_per_atom": 33, "magnetic_order": "none"}, "notes_on_the_results": {"notes": ["The free electrons' plasma energy is 2.73 eV (3.6 along b, 2.9 at 59° from a and 1.2 at 26° from c). The plasmon is given for light polarised in the direction in which the crystal conducts best. That polarisation's ε₁ first rises through zero at 1.73 eV, but with an ε₂ of 10 that is too damped to count as a plasmon. The lowest zero that is sharp, or has little loss, is the plasmon at 12.36 eV.", "For light polarised in the direction in which the crystal conducts best, the ε₂ of the transitions between bands is already over 1 at 0.3 eV, the lowest energy that is looked at, so no onset is given. A clear window, in which it stays under 1 just above the plasmon, is looked for only where the plasmon lies under 5 eV.", "The absorption of a small sphere of it in water has no strong, clear peak between 0.5 and 5 eV, but rises to 68 μm² per μm³ by 5 eV. The sphere's plasmon needs ε₁ near −3.5 and a small ε₂.", "From 0.45 eV to 0.86 eV the crystal is hyperbolic: ε₁ is negative for one polarisation and positive for another, and in both larger in size than ε₂. The loss matters least at 0.76 eV, where ε is −32 + 19i at 59° from a and 12 + 6.5i at 26° from c. Its lower end is set by the positive ε₁, and just beyond it ε is 8.7 + 9.0i at 28° from a. Its upper end is set by the negative ε₁, and just beyond it ε is −15 + 15i at 59° from a.", "The remaining notes are on the crystal's structure and ground state.", "The crystal's relaxation moved far from the starting structure."]}, "run_times": {"this_property": ["r²SCAN single point with independent-particle optics (10 atoms, 240 k-points, 120-point k-mesh for the optics, 170 bands, k·p interpolation between the k-points): 62 s on 16 vCPUs (Intel Xeon)."]}}